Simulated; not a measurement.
{"formula": "MgZnSi2As4", "space_group": "I-4", "property": "surface energy and band edges", "of": {"face": "(1 0 1)", "terminations": ["half a plane of As, with Zn at 0.61 Å beneath it as cut", "half a plane of As, with Mg at 0.66 Å beneath it as cut"]}, "method": {"name": "r²SCAN on a slab, with HSE06 for the band edges that are marked so", "program": "dft", "known_error": "In our tests on ten faces, ionisation energies were on average 0.4 eV off in HSE06 and 0.8 in r²SCAN, and up to 1.1 and 1.7 too low (MgO), and seven faces' affinities 0.3 and 0.4 eV off on average, and up to 0.9 and 1.2; the surface energy is untested."}, "notes": ["The band edges are the crystal's own, and leave out the face's states in the gap, which either side may hold.", "The cut leaves half of one plane on each side, and a face that ends in a whole plane can have very different values.", "The slab's two sides differ, so its energy and stress are their means, and any pair of numbers is in the order of the terminations.", "The slab is bare and stoichiometric. A learned potential (PET-OMat) chose its cut and starting positions, from which r²SCAN relaxed it, with its middle held. A reconstruction may have been missed.", "The remaining notes are on the crystal's structure and ground state.", "The gap in r²SCAN is typically 20 to 30% too narrow, by our tests."], "caution": "Some of these results are doubtful; see the notes after them.", "structure": {"cell": {"a": 5.742, "c": 10.893}, "sites": [["Mg", "2a", 0, 0, 0], ["Zn", "2c", 0, 0.5, 0.25], ["Si", "2b", 0, 0, 0.5], ["Si", "2d", 0, 0.5, 0.75], ["As", "8g", 0.2253, 0.2425, 0.6282]], "relaxed_in": "r²SCAN", "starting_structure": "a calculated one from the Open Quantum Materials Database", "slab": {"atoms": 64, "thickness_A": 20.3, "surface_cell": {"a": 6.79, "b": 10.59, "gamma": 100.6}}}, "values": {"mean_surface_energy_J_per_m2": 0.81, "ionisation_energy_eV": [4.98, 4.66], "electron_affinity_eV": [3.48, 3.16], "ionisation_energy_hse06_eV": [5.12, 4.85], "electron_affinity_hse06_eV": [3.31, 3.04], "empty_surface_states_below_conduction_bottom_eV": 0.33, "mean_tensile_surface_stress_averaged_over_directions_N_per_m": 1.9, "outer_atoms_move_out_from_slab_middle_A": [{"As": -0.32}, {"As": -0.24}]}, "ground_state": {"method": "r²SCAN", "program": "dft", "energy_above_hull_meV_per_atom": 14, "magnetic_order": "none"}, "notes_on_the_results": {"notes": ["Relaxing forms new Zn–Si bonds of 2.41 Å.", "It moves Zn atoms by up to 2.9 Å, so the values are of a face that has rearranged, and may no longer end as it was cut.", "The cut breaks 4.2 Mg–As (2.57 Å), 4.2 Zn–As (2.49 Å) and 2.8 Si–As (2.36 to 2.37 Å) bonds per nm², for the two new faces together.", "Another cut of this face gives 0.96 J/m², as the mean of its two sides."]}, "run_times": {"this_property": ["The learned potential PET-OMat, first guess at the structure, which DFT may not use (8 atoms): 8 s on 4 vCPUs (AMD EPYC).", "The learned potential PET-OMat, screening and relaxations of candidate slabs, 3 runs (at most 128 atoms): from 60 s (1 face) to 4.7 min (14 faces) on 16 vCPUs, summing to 7.0 min.", "r²SCAN single point, 26 runs: from 17 s (24 atoms, 12 k-points, cell with vacuum) to 3.7 min (64 atoms, 48 k-points, cell with vacuum) on 16 vCPUs (AMD EPYC), summing to 27 min.", "r²SCAN single point, 7 runs: from 11 s (8 atoms, 60 k-points) to 37 s (24 atoms, 9 k-points, cell with vacuum) on 4 vCPUs (AMD EPYC), summing to 2.3 min.", "r²SCAN relaxation in a fixed cell, 11 runs (cell with vacuum): from 24 s (24 atoms, 9 k-points, 6 steps) to 2.2 min (32 atoms, 42 k-points, 5 steps) on 16 vCPUs (AMD EPYC), summing to 12 min.", "r²SCAN single point with band energies, 4 runs (cell with vacuum): from 68 s (40 atoms, 9 k-points, bands at 20 k-points) to 5.3 min (64 atoms, 15 k-points, bands at 22 k-points) on 16 vCPUs (AMD EPYC), summing to 11 min.", "r²SCAN single point with band energies, 2 runs (8 atoms, bands at 1 k-point): 8 s (4×4×4 k-mesh) and 10 s (75 k-points) on 4 vCPUs (AMD EPYC).", "HSE06 single point with band energies (8 atoms, 75 k-points, bands at 4 k-points): 29 s on 16 vCPUs (AMD EPYC).", "HSE06 single point, 5 runs (cell with vacuum): from 2.9 min (24 atoms, 4 k-points) to 43 min (48 atoms, 6 k-points) on 16 vCPUs (AMD EPYC), summing to 2.1 h.", "Together these used 49 vCPU-hours.", "These runs were for 6 cuts of its faces together."]}}